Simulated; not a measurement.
{"formula": "Ca2Co2Ge2C", "space_group": "C2/m", "property": "orbital make-up of the electronic states", "method": {"name": "r²SCAN, with Löwdin's projections of the states", "program": "our DFT code", "known_error": "In our tests on 61 crystals, our DFT code and VASP agreed within 0.05 eV on a centre and 1 point on a share nine times in ten, but another choice of orbitals often changes a share by 10 to 60% of itself, and typically moves a centre by 0.1 eV, or by 0.3 for an early metal's d and 0.7 for a metal's p."}, "notes": ["Our DFT code projects the states on free atoms' orbitals, made orthogonal by Löwdin's method, and our own script averages over energy, so counts and shares are approximate.", "A shell's centre is the mean energy of the middle 80% of its filled states, over all its element's atoms, and its marks are the means around their 10% and 90% points. Its count includes its share of the bonds, so a formally empty shell has one too.", "Energies are from the Fermi level, and states are counted down to −12 eV, or −17 for Ge 4s, Ge 4p and C 2p. A shell may have gaps between its marks, so its centre is a mean and needn't be a level. Weight in a distant band can pull a mark far out, and the centre too.", "Densities of states are of both spins, and are converged to about 5%, except beside narrow peaks and in dips. Those at the Fermi level are averaged over about 0.1 eV, so beside a steep edge they take in its tail.", "The rest of the states lies in shells that aren't named, such as most elements' outer s, or in no orbital, as between the atoms. Most metals' empty p shells aren't projected on, so their neighbours' counts and shares take in part of that weight.", "The empty d shell of Ca is projected on for the shares, and not for the counts.", "The d shell of Ca is wide enough to take in part of the neighbours' states, so its weight at the Fermi level can be too high.", "The remaining notes are on the crystal's structure and ground state.", "r²SCAN puts the magnetic metals Cr, Fe and Co too low in energy beside many of their compounds, so one that has been made can seem unstable, most of all where that element is among its competing phases.", "r²SCAN can give a metal moments that are too large, or that the real one lacks, and can choose the wrong order."], "values": {"filled_shells": {"Co 3d": {"electrons_per_atom": 7.9, "centre_eV": -2.37, "lower_mark_eV": -4.4, "upper_mark_eV": -0.9}, "Ge 4s": {"electrons_per_atom": 1.6, "centre_eV": -8.88, "lower_mark_eV": -10.0, "upper_mark_eV": -5.0}, "Ge 4p": {"electrons_per_atom": 3.4, "centre_eV": -2.9, "lower_mark_eV": -5.1, "upper_mark_eV": -0.8}, "C 2p": {"electrons_per_atom": 3.4, "centre_eV": -3.93, "lower_mark_eV": -5.0, "upper_mark_eV": -1.5}}, "states_at_the_fermi_level_per_eV_per_atom": 0.43, "mean_states_per_eV_per_atom_in_ranges_from_the_fermi_level": {"−1.5 to 0 eV": 0.61, "−0.3 to 0 eV": 0.49, "0 to 0.3 eV": 0.39, "0 to 1.5 eV": 0.49}, "shares_at_the_fermi_level_percent": {"Co 3d": 44, "Ge 4p": 23, "Ca 3d": 18, "C 2p": 8, "Ge 4s": 1, "the rest": 6}, "states_at_the_fermi_level_per_eV_per_atom_of_its_element": {"Ca 3d": 0.27, "Co 3d": 0.66, "Ge 4s": 0.02, "Ge 4p": 0.34, "C 2p": 0.23}}, "structure": {"cell": {"a": 10.798, "b": 4.028, "c": 6.963, "beta": 130.09}, "sites": [["Ca", "4i", 0.4401, 0, 0.7052], ["Co", "4i", 0.191, 0, 0.0875], ["Ge", "4i", 0.1655, 0, 0.7237], ["C", "2a", 0, 0, 0]], "relaxed_in": "r²SCAN", "starting_structure": "a calculated one from the Alexandria database"}, "ground_state": {"method": "r²SCAN", "program": "our DFT code", "energy_above_hull_meV_per_atom": 39, "magnetic_order": "antiferromagnetic"}, "notes_on_the_results": {"notes": ["Within 1.5 eV of the Fermi level the density of states, per eV and atom and averaged over about 0.1 eV, is highest (1.33) at −1.45 eV. It stays above half of that from −1.83 to −1.12 eV, which reaches beyond those 1.5 eV. Within 1.5 eV of the Fermi level it is lowest (0.35) at −0.45 eV."]}, "run_times": {"this_property": ["Our DFT code, r²SCAN single point with density of states, 2 runs (14 atoms, 225 k-points, 1,280-point k-mesh for the density of states, spin-polarised): 49 to 71 s each on 16 vCPUs (AMD EPYC).", "Of these, the runs added for the analysis of the shells (methods run: r²SCAN) used 19 vCPU-minutes.", "Of these, the runs added for the analysis of the Fermi level (methods run: r²SCAN) used 13 vCPU-minutes.", "A calculation may also rest on runs that weren't added for it."]}}